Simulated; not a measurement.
{"formula": "CuMg2Nb2O8", "space_group": "C2/c", "property": "relaxed structure and formation energy", "method": {"name": "r²SCAN", "program": "dft", "known_error": "On oxides and halides in our tests, it missed measured formation enthalpies by 0.07 eV per atom and volumes by 1% on average. Its competing phases and elements may have used any of our builds. Put on one zero, their energies agreed within 0.13 meV per atom in nine of ten, but about one magnetic run in fifty ended in another state."}, "notes": ["A learned potential took the relaxation's first steps, and DFT finished it. No distortion of lower symmetry was looked for, except any that an order of spins or orbitals brings, so the crystal may be unstable against one.", "The hull is built from a list of measured and predicted phases of these elements, in the same method. Most of those were relaxed by a learned potential and then loosely by DFT, which in a few left the potential's cell as it was.", "In our tests the cohesive energies of 22 transition metals missed by 0.4 eV per atom on average, and a compound carries its elements' errors in proportion.", "A label such as O1 counts that element's sites, in the structure's order.", "The formation energy is relative to fcc Cu, hcp Mg, bcc Nb and O₂ molecules.", "Our list of phases has no other structure of this formula, so none was compared.", "The relaxed crystal is itself among the listed phases, one from the Materials Project.", "r²SCAN can choose the wrong magnetic order, or give one to a crystal that really has none."], "caution": "Some of these results are doubtful; see the notes after them.", "values": {"formation_energy_eV_per_atom": -2.593, "energy_above_hull_meV_per_atom": 61, "cohesive_energy_eV_per_atom": 5.89, "band_gap_eV": 0.87, "gap_is_direct": false, "least_direct_gap_eV": 0.88, "density_g_per_cm3": 4.92, "volume_Å3_per_atom": 11.05, "magnetic_order": "ferromagnetic", "kind_of_order_is_decided_in_this_method": false, "net_moment_μB_per_formula_unit": 1.0, "dimensions_of_bonding": 3, "is_polar": false, "nearest_neighbours_Å": {"Nb–O": 1.84, "Cu–O": 1.91, "Mg–O": 1.98}, "neighbours": {"Cu": "6 O (2 at 1.91, 2 at 2.17 and 2 at 2.24 Å, the nearest two 173° apart) [CuO₆ octahedron, uneven bonds, angles 81 to 98°]", "Mg": "6 O at 1.98 to 2.38 Å [MgO₆ octahedron, uneven bonds, angles 76 to 109°]", "Nb": "6 O (5 at 1.84 to 2.04 and 1 at 2.38 Å) [NbO₆ octahedron, uneven bonds, angles 74 to 106°]", "O1": "1 Nb at 1.84 Å and 2 Cu at 1.91 and 2.24 Å", "O2": "2 Nb at 1.93 and 2.04 Å and 1 Cu at 2.17 Å", "O3": "3 Mg (1 at 2.02, 1 at 2.19 and 1 at 2.38 Å) and 2 Nb at 2.04 and 2.38 Å", "O4": "1 Nb at 1.94 Å and 3 Mg (1 at 1.98, 1 at 2.00 and 1 at 2.10 Å)"}, "shortest_distances_of_other_pairs_Å": {"Mg–Nb": 2.94, "Mg–Mg": 2.95, "Cu–Cu": 3.13, "Nb–Nb": 3.24, "Cu–Nb": 3.43}, "lowest_mixture_of_other_formulas": [{"formula": "MgNb2O6", "space_group": "Pbcn", "share_of_atoms": 0.462, "formation_energy_eV_per_atom": -2.993, "structure_is_from": "the Materials Project"}, {"formula": "Mg4Nb2O9", "space_group": "P-3c1", "share_of_atoms": 0.385, "formation_energy_eV_per_atom": -3.001, "structure_is_from": "the Materials Project"}, {"formula": "CuO", "space_group": "C2/c", "share_of_atoms": 0.154, "formation_energy_eV_per_atom": -0.771, "structure_is_from": "the Materials Project"}], "energy_above_that_mixture_meV_per_atom": 61}, "structure": {"cell": {"a": 18.867, "b": 5.985, "c": 5.091, "beta": 91.04}, "sites": [["Cu", "4e", 0, 0.1516, 0.25], ["Mg", "8f", 0.2292, 0.1402, 0.2465], ["Nb", "8f", 0.1151, 0.3326, 0.7347], ["O", "8f", 0.0571, 0.1326, 0.5621], ["O", "8f", 0.0713, 0.3888, 0.0688], ["O", "8f", 0.1877, 0.3973, 0.4515], ["O", "8f", 0.1901, 0.1449, 0.8792]], "relaxed_in": "r²SCAN", "before_relaxation": {"source": "a calculated one from the Alexandria database", "space_group": "C2/c", "cell": {"a": 19.141, "b": 6.076, "c": 5.16, "beta": 91.23}, "sites": [["Cu", "4e", 0, 0.1547, 0.25], ["Mg", "8f", 0.229, 0.141, 0.2468], ["Nb", "8f", 0.1155, 0.3326, 0.7342], ["O", "8f", 0.0568, 0.134, 0.5602], ["O", "8f", 0.072, 0.3875, 0.0691], ["O", "8f", 0.1881, 0.3968, 0.4521], ["O", "8f", 0.1905, 0.1442, 0.8788]]}}, "notes_on_the_results": {"notes": ["In a separate calculation of its elastic constants at 0 K, a strain lowered the structure's energy, so it came out mechanically unstable. These values are for it undistorted.", "Through its 6 O, Cu shares edges with 2 Cu, and corners with 8 Nb. Through its 6 O, Mg shares a face with 1 Nb, edges with 6 Mg, and corners with 6 Nb. Through its 6 O, Nb shares a face with 1 Mg, edges with 2 Nb, and corners with 4 Cu and 6 Mg.", "The magnetic order is undecided, since the lowest states are too close to rank with confidence.", "The band gap is indirect, from a point near k = (0, 0.17, 0) to Γ. At their nearest, the two edges' k-points lie 0.18 Å⁻¹ apart. Both edges of the gap belong to the minority spin. The least direct gap within one spin lies at Γ. Here k is in the reciprocal axes of the conventional cell.", "Without a U, the gap in r²SCAN of a compound with moments on an open d shell can be several times too narrow."]}, "run_times": {"relaxation_and_ground_state": ["The learned potential PET-MAD, first guess at the structure, which DFT may not use (26 atoms): 15 s on 4 vCPUs (AMD EPYC).", "r²SCAN single point, 16 runs: from 6 s (26 atoms, 75 k-points, light settings) to 31 s (52 atoms, 36 k-points, spin-polarised, light settings) on 16 vCPUs (AMD EPYC), summing to 5.3 min.", "r²SCAN relaxation (26 atoms, 75 k-points, spin-polarised, 7 steps): 23 s on 16 vCPUs (AMD EPYC).", "r²SCAN single point with band energies, 2 runs (26 atoms, 128 k-points, spin-polarised): 22 s (bands at 30 k-points) and 43 s (bands at 141 k-points) on 16 vCPUs (AMD EPYC).", "Together these used 1.8 vCPU-hours."]}}